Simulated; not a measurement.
{"material": "monolayer WSe₂ on Pb(111)", "family": "contacts to monolayer semiconductors", "design": {"channel": "WSe2", "contact": "Pb", "face": null}, "system": "monolayer WSe₂ on Pb(111)", "channel": "WSe₂", "contact": "Pb", "contact_structure": "fcc", "contact_face": "(111)", "method": "One unstrained sheet on a slab of the contact, relaxed in r²SCAN+rVV10 by our DFT code, with 0.1 eV of Gaussian smearing, from a structure that the learned potential PET-MAD had chosen and relaxed. The Fermi level and the electrostatic potential are from r²SCAN+rVV10 single points in our DFT code. The work of separation is from r²SCAN+rVV10 single points on the whole and its two parts, in our DFT code. The free sheet's HSE06 band edges, from our DFT code, with corrections for spin–orbit coupling and the k-mesh from r²SCAN+rVV10 in VASP 6.6.1 (our patched build), are placed by the electrostatic potential at the sheet's innermost atoms. The values are the cells' weighted mean. The sheet can shift the work function even of this contact's underside, so that is taken from a single point on each bare slab, with the contact's atoms left in place, in r²SCAN+rVV10 in our DFT code. The change in the vacuum level is counted from that bare underside too, so it includes any change that the sheet makes by moving the contact's top atoms.", "check_against_measurements": {"summary": "Against published spectra of 18 monolayers on clean conductors (such as those of Bruix et al.), hole barriers were 0.20 eV off (root mean square, and 0.64 at worst), and the change from one channel to another 0.13 eV off, while three monolayer transistors' electron barriers (Xing et al. and Liu et al.) were 0.16 to 0.63 eV under the calculated ones. The change from one contact to another is much less sure: in those spectra it was 0.23 eV off, no better than predicting no change (0.20), and in devices, mostly of thicker flakes that were calculated as one sheet, it was 0.34 eV off against 0.42, a gain that rests on one laboratory's series, with only 5 of 14 large calculated changes measured at half their size or more. One more measured contact gave no result, as its relaxation didn't settle. A later comparison, with one spectrum each of MoSSe, WSSe, PtTe₂, phosphorene, arsenene and PbI₂ (such as that of Sakano et al.), was worse: their hole barriers were 0.38 eV off (0.73 for phosphorene), and a change of channel 0.41 eV, against 0.73 for predicting none. Beyond those, only the dichalcogenides of Mo and W, PtSe₂, InSe and GaSe were compared. The other properties, the metallic compounds and most of the other contacts weren't.", "properties": {"electron barrier": {"bar": "missed, with an error of 0.23 eV in a change of contact in spectra, against 0.20 for predicting no change, though it met the bar in devices and, over all the spectra, for a change of channel", "least_change_taken_as_resolved": "0.45 eV"}, "hole barrier": {"bar": "missed, with an error of 0.23 eV in a change of contact in spectra, against 0.20 for predicting no change, though it met the bar in devices and, over all the spectra, for a change of channel", "least_change_taken_as_resolved": "0.45 eV"}}, "failed": {"a barrier's change between two contacts, against spectra": "an error in a change of 0.23 eV, against a bar of 0.40 and 0.20 for predicting no change, though it beat that against devices"}}, "limits": "This is an ideal, clean and static contact to an undoped sheet, unlike a metal that is evaporated straight onto one. The free sheet's edges are moved rigidly, which leaves out the contact's screening of the gap and the mixing of their states. Barriers read from transistors can be far lower. Only pure Fe, Co and Ni have spin, and no charge density wave is looked for, though a contact's free top layer can relax into one. A thin slab's work function and the change in its vacuum level swing with its thickness, and the sheet can settle differently on each slab. Here the two slabs' changes are 0.12 eV apart (3.2% of the work function).", "definitions": "The electron barrier is the sheet's conduction edge less the Fermi level, and the hole barrier the Fermi level less its valence edge. The spacing is between the two facing planes of atoms. The work of separation parts the two without letting either relax.", "free_sheet": {"structure": "2H", "lattice_A": [3.299, 3.299], "ionisation_energy_eV": 5.229, "electron_affinity_eV": 3.48}, "values": {"electron_barrier_eV": 0.529, "hole_barrier_eV": 1.221, "work_function_of_slab_underside_eV": 3.797, "vacuum_level_change_on_adding_sheet_eV": 0.232, "rigid_work_of_separation_J_per_m2": 0.398, "spacing_between_outer_planes_A": 3.416}, "cells": [{"contact_thickness": "4 planes", "contact_strains": [-0.0199, -0.0199], "area_A2": 122.51, "weight": 0.5, "values": {"electron_barrier_eV": 0.63, "hole_barrier_eV": 1.12, "work_function_of_slab_underside_eV": 3.835, "vacuum_level_change_on_adding_sheet_eV": 0.293, "rigid_work_of_separation_J_per_m2": 0.393, "spacing_between_outer_planes_A": 3.473}, "largest_force_eV_per_A": 0.035, "structure_from_learned_potential": {"cell_A": [[-3.299, 11.427, 0.0], [-8.247, -8.57, 0.0], [0.0, 0.0, 29.551]], "symbols": ["W", "Se", "Se", "W", "Se", "Se", "W", "Se", "Se", "W", "Se", "Se", "W", "Se", "Se", "W", "Se", "Se", "W", "Se", "Se", "W", "Se", "Se", "W", "Se", "Se", "W", "Se", "Se", "W", "Se", "Se", "W", "Se", "Se", "W", "Se", "Se", "Pb", "Pb", "Pb", "Pb", "Pb", "Pb", "Pb", "Pb", "Pb", "Pb", "Pb", "Pb", "Pb", "Pb", "Pb", "Pb", "Pb", "Pb", "Pb", "Pb", "Pb", "Pb", "Pb", "Pb", "Pb", "Pb", "Pb", "Pb", "Pb", "Pb", "Pb", "Pb", "Pb", "Pb", "Pb", "Pb", "Pb", "Pb", "Pb", "Pb", "Pb", "Pb", "Pb", "Pb", "Pb", "Pb", "Pb", "Pb"], "positions_A": [[-13.912, -0.492, 20.884], [-13.913, 1.412, 22.551], [-13.909, 1.413, 19.222], [-15.562, 2.366, 20.885], [-15.564, 4.269, 22.551], [-15.56, 4.269, 19.221], [-17.213, 5.221, 20.884], [-17.214, 7.126, 22.55], [-17.213, 7.123, 19.222], [-12.264, 2.366, 20.884], [-12.264, 4.27, 22.551], [-12.265, 4.271, 19.221], [-13.915, 5.222, 20.886], [-13.914, 7.127, 22.551], [-13.914, 7.124, 19.221], [-15.564, 8.077, 20.885], [-15.563, 9.982, 22.55], [-15.56, 9.98, 19.222], [-10.618, 5.224, 20.884], [-10.615, 7.127, 22.55], [-10.616, 7.13, 19.221], [-12.266, 8.08, 20.884], [-12.265, 9.983, 22.549], [-12.263, 9.984, 19.221], [-13.914, 10.936, 20.883], [-13.914, 12.84, 22.549], [-13.912, 12.84, 19.22], [-7.318, 5.22, 20.882], [-7.317, 7.126, 22.549], [-7.314, 7.127, 19.225], [-8.967, 8.081, 20.883], [-8.965, 9.983, 22.55], [-8.962, 9.986, 19.221], [-10.615, 10.936, 20.883], [-10.616, 12.84, 22.549], [-10.614, 12.839, 19.22], [-12.266, 13.793, 20.883], [-12.266, 15.697, 22.55], [-12.268, 15.697, 19.221], [0.014, -0.003, 15.777], [-1.648, 5.697, 15.773], [-2.472, 2.365, 15.76], [-3.288, -0.968, 15.772], [-4.122, -4.301, 15.793], [-4.122, 8.084, 15.767], [-4.942, 4.746, 15.77], [-5.765, 1.406, 15.777], [-6.594, -1.921, 15.765], [-7.418, -5.25, 15.772], [-8.232, 3.793, 15.769], [-9.071, 0.461, 15.756], [-9.621, 2.381, 12.941], [-7.972, -3.333, 12.941], [-0.55, 1.904, 12.941], [-1.374, -1.428, 12.941], [-5.498, 6.666, 12.941], [-2.199, 7.618, 12.941], [-3.024, 4.285, 12.941], [-3.849, 0.952, 12.941], [-4.673, -2.381, 12.941], [-5.498, -5.714, 12.941], [-6.323, 3.333, 12.941], [-7.147, 0.0, 12.941], [-7.697, 1.904, 9.823], [-6.048, -3.809, 9.823], [-6.872, -7.142, 9.823], [-2.749, 9.523, 9.823], [-3.574, 6.19, 9.823], [-8.522, -1.428, 9.823], [-1.1, 3.809, 9.823], [-1.924, 0.476, 9.823], [-2.749, -2.857, 9.823], [-6.872, 5.238, 9.823], [-4.398, 2.857, 9.823], [-5.223, -0.476, 9.823], [-5.773, 1.428, 7.0], [-4.124, -4.285, 7.0], [-8.247, 3.809, 7.0], [-9.072, 0.476, 7.0], [-1.649, 5.714, 7.0], [-6.598, -1.904, 7.0], [-7.422, -5.238, 7.0], [0.0, 0.0, 7.0], [-4.124, 8.094, 7.0], [-4.948, 4.761, 7.0], [-2.474, 2.381, 7.0], [-3.299, -0.952, 7.0]]}, "structure_after_dft": {"cell_A": [[-3.299, 11.427, 0.0], [-8.247, -8.57, 0.0], [0.0, 0.0, 29.551]], "symbols": ["W", "Se", "Se", "W", "Se", "Se", "W", "Se", "Se", "W", "Se", "Se", "W", "Se", "Se", "W", "Se", "Se", "W", "Se", "Se", "W", "Se", "Se", "W", "Se", "Se", "W", "Se", "Se", "W", "Se", "Se", "W", "Se", "Se", "W", "Se", "Se", "Pb", "Pb", "Pb", "Pb", "Pb", "Pb", "Pb", "Pb", "Pb", "Pb", "Pb", "Pb", "Pb", "Pb", "Pb", "Pb", "Pb", "Pb", "Pb", "Pb", "Pb", "Pb", "Pb", "Pb", "Pb", "Pb", "Pb", "Pb", "Pb", "Pb", "Pb", "Pb", "Pb", "Pb", "Pb", "Pb", "Pb", "Pb", "Pb", "Pb", "Pb", "Pb", "Pb", "Pb", "Pb", "Pb", "Pb", "Pb"], "positions_A": [[-13.909, -0.488, 20.867], [-13.908, 1.417, 22.53], [-13.908, 1.415, 19.195], [-15.558, 2.368, 20.864], [-15.56, 4.272, 22.529], [-15.56, 4.27, 19.191], [-17.209, 5.221, 20.863], [-17.21, 7.126, 22.53], [-17.213, 7.127, 19.197], [-12.26, 2.37, 20.863], [-12.263, 4.273, 22.529], [-12.262, 4.275, 19.191], [-13.912, 5.224, 20.863], [-13.912, 7.128, 22.529], [-13.914, 7.129, 19.191], [-15.562, 8.079, 20.865], [-15.558, 9.985, 22.529], [-15.562, 9.984, 19.196], [-10.614, 5.227, 20.865], [-10.615, 7.131, 22.53], [-10.613, 7.132, 19.196], [-12.265, 8.082, 20.863], [-12.262, 9.987, 22.527], [-12.262, 9.986, 19.189], [-13.911, 10.939, 20.861], [-13.91, 12.843, 22.527], [-13.911, 12.844, 19.19], [-7.314, 5.223, 20.868], [-7.314, 7.13, 22.532], [-7.313, 7.129, 19.204], [-8.964, 8.083, 20.867], [-8.963, 9.988, 22.529], [-8.96, 9.986, 19.194], [-10.613, 10.938, 20.861], [-10.613, 12.841, 22.527], [-10.612, 12.842, 19.19], [-12.262, 13.795, 20.862], [-12.264, 15.698, 22.53], [-12.264, 15.702, 19.197], [0.008, 0.004, 15.724], [-1.654, 5.712, 15.725], [-2.47, 2.378, 15.719], [-3.303, -0.949, 15.717], [-4.123, -4.288, 15.711], [-4.124, 8.11, 15.723], [-4.935, 4.764, 15.716], [-5.762, 1.419, 15.727], [-6.607, -1.918, 15.724], [-7.422, -5.252, 15.715], [-8.226, 3.8, 15.722], [-9.066, 0.474, 15.731], [-9.621, 2.381, 12.896], [-7.972, -3.333, 12.896], [-0.55, 1.904, 12.896], [-1.374, -1.428, 12.896], [-5.498, 6.666, 12.896], [-2.199, 7.618, 12.896], [-3.024, 4.285, 12.896], [-3.849, 0.952, 12.896], [-4.673, -2.381, 12.896], [-5.498, -5.714, 12.896], [-6.323, 3.333, 12.896], [-7.147, 0.0, 12.896], [-7.697, 1.904, 9.906], [-6.048, -3.809, 9.906], [-6.872, -7.142, 9.906], [-2.749, 9.523, 9.906], [-3.574, 6.19, 9.906], [-8.522, -1.428, 9.906], [-1.1, 3.809, 9.906], [-1.924, 0.476, 9.906], [-2.749, -2.857, 9.906], [-6.872, 5.238, 9.906], [-4.398, 2.857, 9.906], [-5.223, -0.476, 9.906], [-5.773, 1.428, 7.099], [-4.124, -4.285, 7.099], [-8.247, 3.809, 7.099], [-9.072, 0.476, 7.099], [-1.649, 5.714, 7.099], [-6.598, -1.904, 7.099], [-7.422, -5.238, 7.099], [0.0, 0.0, 7.099], [-4.124, 8.094, 7.099], [-4.948, 4.761, 7.099], [-2.474, 2.381, 7.099], [-3.299, -0.952, 7.099]]}}, {"contact_thickness": "5 planes", "contact_strains": [-0.0199, -0.0199], "area_A2": 122.51, "weight": 0.5, "values": {"electron_barrier_eV": 0.428, "hole_barrier_eV": 1.321, "work_function_of_slab_underside_eV": 3.758, "vacuum_level_change_on_adding_sheet_eV": 0.171, "rigid_work_of_separation_J_per_m2": 0.404, "spacing_between_outer_planes_A": 3.359}, "largest_force_eV_per_A": 0.007, "structure_from_learned_potential": {"cell_A": [[-3.299, 11.427, 0.0], [-8.247, -8.57, 0.0], [0.0, 0.0, 32.46]], "symbols": ["W", "Se", "Se", "W", "Se", "Se", "W", "Se", "Se", "W", "Se", "Se", "W", "Se", "Se", "W", "Se", "Se", "W", "Se", "Se", "W", "Se", "Se", "W", "Se", "Se", "W", "Se", "Se", "W", "Se", "Se", "W", "Se", "Se", "W", "Se", "Se", "Pb", "Pb", "Pb", "Pb", "Pb", "Pb", "Pb", "Pb", "Pb", "Pb", "Pb", "Pb", "Pb", "Pb", "Pb", "Pb", "Pb", "Pb", "Pb", "Pb", "Pb", "Pb", "Pb", "Pb", "Pb", "Pb", "Pb", "Pb", "Pb", "Pb", "Pb", "Pb", "Pb", "Pb", "Pb", "Pb", "Pb", "Pb", "Pb", "Pb", "Pb", "Pb", "Pb", "Pb", "Pb", "Pb", "Pb", "Pb", "Pb", "Pb", "Pb", "Pb", "Pb", "Pb", "Pb", "Pb", "Pb", "Pb", "Pb", "Pb"], "positions_A": [[-14.137, -3.578, 23.792], [-14.139, -1.676, 25.46], [-14.136, -1.674, 22.13], [-15.789, -0.723, 23.794], [-15.79, 1.182, 25.46], [-15.787, 1.179, 22.13], [-17.439, 2.132, 23.792], [-17.439, 4.038, 25.457], [-17.437, 4.037, 22.132], [-12.49, -0.721, 23.795], [-12.49, 1.182, 25.46], [-12.49, 1.182, 22.13], [-14.14, 2.134, 23.794], [-14.14, 4.038, 25.459], [-14.137, 4.036, 22.129], [-15.788, 4.991, 23.791], [-15.788, 6.894, 25.458], [-15.784, 6.895, 22.128], [-10.843, 2.136, 23.793], [-10.84, 4.039, 25.459], [-10.84, 4.04, 22.13], [-12.491, 4.991, 23.792], [-12.49, 6.895, 25.458], [-12.488, 6.895, 22.13], [-14.139, 7.849, 23.792], [-14.139, 9.752, 25.46], [-14.139, 9.754, 22.128], [-7.543, 2.136, 23.79], [-7.54, 4.038, 25.458], [-7.538, 4.042, 22.13], [-9.191, 4.992, 23.792], [-9.191, 6.895, 25.459], [-9.189, 6.895, 22.129], [-10.841, 7.848, 23.792], [-10.841, 9.753, 25.459], [-10.841, 9.751, 22.13], [-12.492, 10.706, 23.792], [-12.49, 12.61, 25.459], [-12.492, 12.611, 22.131], [0.002, -0.021, 18.717], [-1.641, 5.686, 18.714], [-2.467, 2.349, 18.706], [-3.299, -0.988, 18.715], [-4.109, -4.327, 18.717], [-4.106, 8.081, 18.704], [-4.932, 4.742, 18.721], [-5.758, 1.412, 18.746], [-6.584, -1.929, 18.713], [-7.412, -5.258, 18.698], [-8.243, 3.778, 18.715], [-9.056, 0.449, 18.719], [-9.621, 2.381, 15.859], [-7.972, -3.333, 15.859], [-0.55, 1.904, 15.859], [-1.374, -1.428, 15.859], [-5.498, 6.666, 15.859], [-2.199, 7.618, 15.859], [-3.024, 4.285, 15.859], [-3.849, 0.952, 15.859], [-4.673, -2.381, 15.859], [-5.498, -5.714, 15.859], [-6.323, 3.333, 15.859], [-7.147, 0.0, 15.859], [-7.697, 1.904, 12.865], [-6.048, -3.809, 12.865], [-6.872, -7.142, 12.865], [-2.749, 9.523, 12.865], [-3.574, 6.19, 12.865], [-8.522, -1.428, 12.865], [-1.1, 3.809, 12.865], [-1.924, 0.476, 12.865], [-2.749, -2.857, 12.865], [-6.872, 5.238, 12.865], [-4.398, 2.857, 12.865], [-5.223, -0.476, 12.865], [-5.773, 1.428, 9.851], [-4.124, -4.285, 9.851], [-8.247, 3.809, 9.851], [-9.072, 0.476, 9.851], [-1.649, 5.714, 9.851], [-6.598, -1.904, 9.851], [-7.422, -5.238, 9.851], [0.0, 0.0, 9.851], [-4.124, 8.094, 9.851], [-4.948, 4.761, 9.851], [-2.474, 2.381, 9.851], [-3.299, -0.952, 9.851], [-3.849, 0.952, 7.0], [-5.498, 6.666, 7.0], [-6.323, 3.333, 7.0], [-7.147, 0.0, 7.0], [-7.972, -3.333, 7.0], [-4.673, -2.381, 7.0], [-8.797, 5.714, 7.0], [-9.621, 2.381, 7.0], [-2.199, 7.618, 7.0], [-3.024, 4.285, 7.0], [-0.55, 1.904, 7.0], [-1.374, -1.428, 7.0]]}, "structure_after_dft": {"cell_A": [[-3.299, 11.427, 0.0], [-8.247, -8.57, 0.0], [0.0, 0.0, 32.46]], "symbols": ["W", "Se", "Se", "W", "Se", "Se", "W", "Se", "Se", "W", "Se", "Se", "W", "Se", "Se", "W", "Se", "Se", "W", "Se", "Se", "W", "Se", "Se", "W", "Se", "Se", "W", "Se", "Se", "W", "Se", "Se", "W", "Se", "Se", "W", "Se", "Se", "Pb", "Pb", "Pb", "Pb", "Pb", "Pb", "Pb", "Pb", "Pb", "Pb", "Pb", "Pb", "Pb", "Pb", "Pb", "Pb", "Pb", "Pb", "Pb", "Pb", "Pb", "Pb", "Pb", "Pb", "Pb", "Pb", "Pb", "Pb", "Pb", "Pb", "Pb", "Pb", "Pb", "Pb", "Pb", "Pb", "Pb", "Pb", "Pb", "Pb", "Pb", "Pb", "Pb", "Pb", "Pb", "Pb", "Pb", "Pb", "Pb", "Pb", "Pb", "Pb", "Pb", "Pb", "Pb", "Pb", "Pb", "Pb", "Pb", "Pb"], "positions_A": [[-14.13, -3.572, 23.575], [-14.133, -1.668, 25.24], [-14.131, -1.67, 21.9], [-15.782, -0.72, 23.572], [-15.783, 1.184, 25.24], [-15.786, 1.184, 21.903], [-17.433, 2.136, 23.577], [-17.432, 4.043, 25.243], [-17.434, 4.043, 21.915], [-12.485, -0.715, 23.572], [-12.486, 1.188, 25.239], [-12.487, 1.189, 21.899], [-14.136, 2.137, 23.573], [-14.132, 4.043, 25.238], [-14.137, 4.041, 21.902], [-15.781, 4.996, 23.576], [-15.779, 6.902, 25.24], [-15.781, 6.899, 21.905], [-10.839, 2.142, 23.573], [-10.837, 4.047, 25.236], [-10.835, 4.045, 21.899], [-12.486, 4.997, 23.568], [-12.484, 6.901, 25.234], [-12.485, 6.901, 21.896], [-14.132, 7.856, 23.57], [-14.135, 9.758, 25.238], [-14.134, 9.761, 21.9], [-7.537, 2.141, 23.579], [-7.536, 4.048, 25.241], [-7.532, 4.044, 21.909], [-9.186, 4.997, 23.571], [-9.186, 6.901, 25.236], [-9.184, 6.9, 21.898], [-10.835, 7.852, 23.569], [-10.838, 9.755, 25.239], [-10.838, 9.76, 21.905], [-12.487, 10.712, 23.574], [-12.488, 12.616, 25.241], [-12.485, 12.619, 21.91], [-0.014, -0.005, 18.546], [-1.644, 5.719, 18.548], [-2.476, 2.392, 18.548], [-3.294, -0.955, 18.544], [-4.119, -4.291, 18.544], [-4.125, 8.095, 18.543], [-4.948, 4.775, 18.544], [-5.769, 1.432, 18.538], [-6.584, -1.914, 18.544], [-7.423, -5.243, 18.552], [-8.257, 3.805, 18.54], [-9.074, 0.469, 18.541], [-9.621, 2.381, 15.775], [-7.972, -3.333, 15.775], [-0.55, 1.904, 15.775], [-1.374, -1.428, 15.775], [-5.498, 6.666, 15.775], [-2.199, 7.618, 15.775], [-3.024, 4.285, 15.775], [-3.849, 0.952, 15.775], [-4.673, -2.381, 15.775], [-5.498, -5.714, 15.775], [-6.323, 3.333, 15.775], [-7.147, 0.0, 15.775], [-7.697, 1.904, 12.894], [-6.048, -3.809, 12.894], [-6.872, -7.142, 12.894], [-2.749, 9.523, 12.894], [-3.574, 6.19, 12.894], [-8.522, -1.428, 12.894], [-1.1, 3.809, 12.894], [-1.924, 0.476, 12.894], [-2.749, -2.857, 12.894], [-6.872, 5.238, 12.894], [-4.398, 2.857, 12.894], [-5.223, -0.476, 12.894], [-5.773, 1.428, 9.972], [-4.124, -4.285, 9.972], [-8.247, 3.809, 9.972], [-9.072, 0.476, 9.972], [-1.649, 5.714, 9.972], [-6.598, -1.904, 9.972], [-7.422, -5.238, 9.972], [0.0, 0.0, 9.972], [-4.124, 8.094, 9.972], [-4.948, 4.761, 9.972], [-2.474, 2.381, 9.972], [-3.299, -0.952, 9.972], [-3.849, 0.952, 7.236], [-5.498, 6.666, 7.236], [-6.323, 3.333, 7.236], [-7.147, 0.0, 7.236], [-7.972, -3.333, 7.236], [-4.673, -2.381, 7.236], [-8.797, 5.714, 7.236], [-9.621, 2.381, 7.236], [-2.199, 7.618, 7.236], [-3.024, 4.285, 7.236], [-0.55, 1.904, 7.236], [-1.374, -1.428, 7.236]]}}], "run_times": ["starting structure from the learned potential PET-MAD, 2 runs (87 to 99 atoms): 27 to 35 s each on 16 vCPUs (Intel Xeon).", "r²SCAN+rVV10 relaxation in our DFT code (87 atoms): 703 s on 16 vCPUs (Intel Xeon).", "r²SCAN+rVV10 single point in our DFT code, 2 runs (87 to 99 atoms): 139 to 219 s each on 60 vCPUs (AMD EPYC).", "r²SCAN+rVV10 single points on the whole and its two parts in our DFT code (87 atoms): 204 s on 16 vCPUs (AMD EPYC).", "r²SCAN+rVV10 relaxation in our DFT code (99 atoms): 711 s on 60 vCPUs (AMD EPYC).", "r²SCAN+rVV10 single points on the whole and its two parts in our DFT code (99 atoms): 250 s on 60 vCPUs (AMD EPYC).", "single point in r²SCAN+rVV10, in our DFT code, 2 runs (48 to 60 atoms): 112 to 203 s each on 16 vCPUs (AMD EPYC, Intel Xeon)."]}